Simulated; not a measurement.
{"material": "amorphous SiO₂/largely crystalline HfO₂ with an oxide layer of 50% Ce and 50% Sc", "family": "dipole layers between amorphous silica and largely crystalline hafnia", "design": {"dopant": "Sc", "codopant": "Ce", "share": 50}, "added_cations_1e14_per_cm2": {"Ce": 3.63, "Sc": 3.63}, "method": "Learned potentials made this structure. NEP89 quenched the two films, and PET-MAD relaxed them, and then, with every mass set to 25 u, melted the middle of the stack at 5000 K, held it at 3200 K for 4.5 ps, cooled it to 1400 K in 9 ps and then to 100 K, and relaxed it. r²SCAN at 500 eV (PAW, Γ point, dipole correction) then relaxed it for up to 12 steps, towards 0.12 eV/Å. Atoms tagged 0 stayed where the potentials put them, and those tagged 2 moved as one body. The undoped stacks' and crystalline oxides' values were calculated beforehand in the DFT code, with the same PAW files. A threshold shift is the vacuum step of a blank, which is the same stack with a layer of HfO₂, less this stack's.", "check_against_measurements": "This method missed its check: for six elements, differences between mean shifts were 0.32 V off, where 0.25 was allowed and predicting no change gives 0.44. That supports a large change's direction, and not its size. The other quantities are unchecked. No measured shift was compared for Ce. Measured with Sc alone, in other stacks: −0.05 V for a whole film of its oxide, with fixed charge taken out (Adachi et al., ECS Transactions 11(4), 157, 2007).", "limits": "There is no silicon channel, gate metal or fixed charge, and the layer was put at the interface by hand. The potentials have no explicit long-range electrostatics. PET-MAD's energies favour large dipoles more than r²SCAN's do, so it probably exaggerates differences between layers. The slab's free faces can set its gap. The melt's height is fixed by an assumed volume for each oxide, which the added thickness mostly repeats.", "note": "This is one small glass. Its step scatters from glass to glass by 0.6 to 1.2 V, depending on the layer, so only the mean of many is a prediction. A state's shares are as the DFT code divides it among the atoms, and another division would give other shares.", "zero_of_the_shifts": "The blank only adds HfO₂ to HfO₂, which should shift nothing, yet its vacuum step lies 0.26 ± 0.05 V from that of the stack with no layer, for an unknown cause. So the zero of these shifts is unsure by about that much, and those from the blank were mostly more negative than the measured ones.", "threshold_shift_of_all_cells_V": {"mean": -0.417, "standard_error": 0.062, "cells": 126, "mean_from_the_stack_with_no_layer": -0.152}, "r2SCAN": {"vacuum_step_hafnia_less_silica_eV": -1.69, "slab_gap_eV": 1.263, "highest_filled_state_shares": {"O": 0.92, "Si": 0.0, "Hf": 0.04, "Sc": 0.02, "Ce": 0.02}, "lowest_empty_state_shares": {"O": 0.04, "Si": 0.0, "Hf": 0.0, "Sc": 0.0, "Ce": 0.96}, "threshold_shift_V": 0.072, "largest_force_left_eV_per_angstrom": 0.062, "dopants": {"Ce": {"effective_coordination_number": 4.95, "oxygen_bond_angstrom": 2.23, "share_of_its_oxygens_on_Si": 0.5, "share_of_its_oxygens_on_Hf": 0.75}, "Sc": {"effective_coordination_number": 5.09, "oxygen_bond_angstrom": 2.084, "share_of_its_oxygens_on_Si": 0.47, "share_of_its_oxygens_on_Hf": 0.53}}, "Si_O_Si_bridges": 38, "oxygens_on_one_Si": 20, "O_O_bonds": 0}, "structure_from_the_learned_potentials": {"cell_angstrom": [10.5, 10.5, 29.0], "elements": "O O O O Si O Si O O O O O Si O O Si Si Si O Si Si O O O Si O Si O O Si O O O Si O O O O O Si Si O O Si O O O O O Si Si O O O O O O Si Si O Si O O O Si Si O O Si O O Si O O Hf Hf O O O O O O O O O Hf Hf O Hf O Hf Hf Hf Hf O O Hf O Hf O O O O O O O O Hf Hf O Hf Hf Hf O O O Hf O O O O O O Hf O Hf O O O O O O Hf Hf O O O Hf O O O O Hf Hf O O O Sc O O O Sc O O Sc O Sc O O O Ce Ce Ce Ce O O", "tags": "1011000011011110101110010000111011011111000100010111010000001110010100101121121211222112121112222122121112122222112222212112111112122121111222121111111111111111111111", "positions_angstrom": [[2.261, 7.22, 10.422], [8.443, 6.073, 7.799], [0.546, 5.27, 12.301], [3.631, 7.918, 15.809], [9.724, 2.888, 8.28], [2.887, 0.908, 7.985], [4.263, 3.494, 6.952], [10.034, 6.24, 5.789], [0.798, 9.333, 10.05], [5.004, 1.798, 12.942], [4.219, 4.968, 6.286], [9.278, 6.301, 10.43], [3.315, 1.876, 9.297], [4.525, 8.361, 9.951], [4.872, 10.156, 14.837], [7.697, 0.242, 5.81], [4.363, 1.11, 14.281], [8.454, 5.959, 6.166], [9.864, 9.172, 16.393], [0.994, 4.609, 13.758], [4.778, 7.014, 15.062], [3.634, 6.554, 8.147], [2.22, 6.694, 5.983], [2.083, 1.977, 10.383], [1.938, 1.7, 6.898], [7.77, 4.581, 5.575], [6.352, 8.117, 6.069], [4.83, 7.526, 5.925], [7.617, 4.3, 9.807], [5.493, 1.179, 11.499], [8.881, 3.322, 11.918], [3.028, 2.708, 6.196], [8.918, 8.8, 8.948], [8.777, 5.34, 9.23], [8.655, 2.882, 7.093], [9.063, 2.076, 9.555], [4.816, 5.549, 15.732], [4.49, 2.088, 15.564], [4.466, 5.785, 10.61], [8.071, 2.892, 10.596], [7.491, 9.409, 8.453], [9.236, 10.458, 5.366], [0.541, 7.594, 7.884], [1.463, 8.388, 11.206], [6.641, 9.567, 5.337], [3.904, 3.24, 8.545], [10.012, 4.357, 8.915], [6.713, 9.78, 9.783], [6.643, 8.289, 7.652], [3.743, 6.927, 9.75], [8.624, 1.064, 14.895], [5.479, 10.089, 11.873], [7.672, 0.173, 7.444], [2.269, 9.385, 12.162], [0.144, 10.117, 7.651], [0.609, 8.67, 5.482], [5.844, 3.1, 6.781], [0.024, 8.908, 8.732], [0.727, 7.261, 6.283], [7.322, 1.73, 5.258], [9.927, 6.374, 11.93], [1.758, 3.232, 13.239], [0.183, 7.811, 12.057], [1.306, 0.767, 5.726], [0.179, 10.134, 6.021], [5.814, 8.884, 10.805], [0.671, 2.4, 7.699], [6.519, 7.665, 11.552], [3.73, 6.478, 6.55], [7.495, 7.1, 5.524], [4.512, 1.32, 10.225], [7.357, 3.101, 6.164], [4.895, 0.024, 17.788], [1.883, 1.823, 16.383], [7.416, 7.117, 23.314], [0.856, 3.421, 19.64], [1.841, 5.64, 14.669], [8.564, 1.868, 23.742], [5.382, 7.886, 17.831], [8.89, 3.619, 21.929], [9.312, 1.473, 16.316], [10.258, 8.996, 20.057], [3.314, 5.364, 23.74], [0.916, 3.615, 21.736], [0.877, 8.867, 23.695], [0.665, 0.24, 16.075], [1.235, 0.078, 19.607], [8.565, 8.866, 23.742], [6.0, 3.527, 19.423], [6.164, 3.62, 21.73], [6.193, 9.384, 16.434], [3.455, 1.631, 17.518], [0.933, 7.265, 19.601], [7.416, 3.618, 23.316], [3.32, 8.871, 23.738], [6.123, 8.869, 23.683], [4.756, 8.87, 22.209], [10.14, 4.107, 14.498], [10.007, 8.868, 22.22], [3.319, 1.868, 23.738], [6.341, 4.644, 13.399], [3.635, 3.618, 21.921], [6.215, 7.798, 15.077], [1.51, 9.081, 15.089], [9.826, 7.155, 18.421], [3.64, 7.118, 21.929], [2.239, 2.01, 19.215], [4.755, 1.87, 22.209], [7.419, 0.116, 23.315], [0.875, 1.869, 23.697], [10.007, 1.869, 22.221], [2.169, 3.616, 23.319], [6.186, 0.102, 19.573], [7.732, 2.356, 14.451], [8.888, 7.121, 21.924], [6.119, 5.369, 23.686], [2.169, 7.118, 23.32], [6.166, 7.116, 21.728], [0.918, 7.121, 21.735], [5.07, 5.35, 20.074], [3.639, 0.12, 21.922], [10.053, 6.62, 15.808], [4.954, 1.797, 20.064], [2.174, 0.117, 23.321], [2.258, 8.862, 19.906], [6.167, 7.146, 19.552], [7.743, 5.106, 15.607], [7.342, 3.336, 17.664], [4.693, 3.284, 17.881], [0.871, 5.372, 23.687], [7.394, 5.614, 19.013], [8.561, 5.37, 23.739], [4.753, 5.367, 22.211], [8.329, 4.215, 13.641], [6.123, 1.871, 23.682], [4.898, 8.924, 20.094], [0.372, 5.342, 20.058], [8.801, 1.889, 18.272], [7.451, 8.775, 19.692], [8.892, 0.118, 21.93], [0.918, 0.117, 21.74], [6.167, 0.117, 21.729], [8.978, 9.019, 18.287], [10.003, 5.371, 22.215], [7.672, 10.212, 15.073], [10.056, 3.536, 18.136], [7.488, 0.05, 17.85], [3.17, 9.086, 13.982], [8.765, 6.27, 13.072], [10.067, 0.67, 14.15], [4.279, 7.13, 13.501], [5.526, 6.096, 12.219], [2.279, 10.252, 17.771], [10.264, 0.274, 18.218], [3.542, 8.684, 18.303], [10.195, 1.878, 20.117], [1.591, 7.139, 15.952], [7.412, 1.846, 19.729], [7.773, 7.983, 16.968], [2.112, 7.108, 17.966], [5.933, 3.82, 15.798], [1.378, 1.451, 12.332], [8.722, 7.921, 14.95], [8.828, 5.402, 17.434], [6.847, 1.946, 11.06], [2.835, 0.703, 13.874]]}, "structure_after_r2SCAN": {"cell_angstrom": [10.5, 10.5, 29.0], "elements": "O O O O Si O Si O O O O O Si O O Si Si Si O Si Si O O O Si O Si O O Si O O O Si O O O O O Si Si O O Si O O O O O Si Si O O O O O O Si Si O Si O O O Si Si O O Si O O Si O O Hf Hf O O O O O O O O O Hf Hf O Hf O Hf Hf Hf Hf O O Hf O Hf O O O O O O O O Hf Hf O Hf Hf Hf O O O Hf O O O O O O Hf O Hf O O O O O O Hf Hf O O O Hf O O O O Hf Hf O O O Sc O O O Sc O O Sc O Sc O O O Ce Ce Ce Ce O O", "tags": "1011000011011110101110010000111011011111000100010111010000001110010100101121121211222112121112222122121112122222112222212112111112122121111222121111111111111111111111", "positions_angstrom": [[2.28, 7.236, 10.414], [8.443, 6.073, 7.799], [0.618, 5.289, 12.172], [3.834, 8.087, 15.619], [9.724, 2.888, 8.28], [2.887, 0.908, 7.985], [4.263, 3.494, 6.952], [10.034, 6.24, 5.789], [0.806, 9.358, 10.036], [5.007, 1.903, 12.772], [4.219, 4.968, 6.286], [9.388, 6.383, 10.331], [3.346, 1.869, 9.258], [4.522, 8.373, 9.945], [5.02, 10.326, 14.654], [7.697, 0.242, 5.81], [4.418, 1.25, 14.133], [8.454, 5.959, 6.166], [10.055, 9.331, 16.085], [1.137, 4.647, 13.618], [4.959, 7.151, 14.876], [3.634, 6.554, 8.147], [2.22, 6.694, 5.983], [2.124, 2.008, 10.338], [1.938, 1.7, 6.898], [7.77, 4.581, 5.575], [6.352, 8.117, 6.069], [4.83, 7.526, 5.925], [7.654, 4.349, 9.856], [5.533, 1.18, 11.401], [8.991, 3.304, 11.86], [3.028, 2.708, 6.196], [8.917, 8.812, 8.965], [8.807, 5.368, 9.215], [8.655, 2.882, 7.093], [9.074, 2.063, 9.534], [4.986, 5.706, 15.566], [4.593, 2.246, 15.38], [4.484, 5.786, 10.567], [8.116, 2.903, 10.572], [7.491, 9.409, 8.453], [9.236, 10.458, 5.366], [0.541, 7.594, 7.884], [1.524, 8.441, 11.167], [6.641, 9.567, 5.337], [3.904, 3.24, 8.545], [10.012, 4.357, 8.915], [6.699, 9.82, 9.765], [6.643, 8.289, 7.652], [3.754, 6.935, 9.731], [8.809, 1.174, 14.647], [5.474, 10.099, 11.851], [7.672, 0.173, 7.444], [2.348, 9.486, 12.047], [0.144, 10.117, 7.651], [0.609, 8.67, 5.482], [5.844, 3.1, 6.781], [0.024, 8.908, 8.732], [0.727, 7.261, 6.283], [7.322, 1.73, 5.258], [10.03, 6.423, 11.818], [1.872, 3.266, 13.092], [0.268, 7.859, 12.062], [1.306, 0.767, 5.726], [0.179, 10.134, 6.021], [5.821, 8.897, 10.773], [0.671, 2.4, 7.699], [6.586, 7.677, 11.454], [3.73, 6.478, 6.55], [7.495, 7.1, 5.524], [4.555, 1.273, 10.132], [7.357, 3.101, 6.164], [5.089, 0.155, 17.505], [2.052, 2.021, 16.247], [7.619, 7.231, 22.984], [1.066, 3.526, 19.319], [2.03, 5.687, 14.456], [8.766, 1.982, 23.412], [5.612, 8.022, 17.516], [9.093, 3.733, 21.599], [9.588, 1.545, 16.025], [10.466, 9.101, 19.741], [3.516, 5.478, 23.41], [1.119, 3.729, 21.406], [1.08, 8.981, 23.365], [0.96, 0.345, 15.902], [1.447, 0.17, 19.326], [8.768, 8.98, 23.412], [6.243, 3.674, 19.131], [6.367, 3.734, 21.4], [6.381, 9.534, 16.161], [3.672, 1.779, 17.319], [1.132, 7.365, 19.286], [7.619, 3.732, 22.986], [3.522, 8.985, 23.409], [6.326, 8.983, 23.354], [4.958, 8.984, 21.879], [10.298, 4.172, 14.409], [10.21, 8.982, 21.89], [3.521, 1.982, 23.408], [6.465, 4.65, 13.306], [3.838, 3.732, 21.591], [6.381, 7.95, 14.796], [1.69, 9.145, 14.852], [10.04, 7.283, 18.089], [3.842, 7.232, 21.599], [2.447, 2.073, 19.007], [4.958, 1.984, 21.879], [7.622, 0.23, 22.986], [1.077, 1.983, 23.367], [10.21, 1.983, 21.891], [2.372, 3.73, 22.989], [6.383, 0.226, 19.268], [7.864, 2.464, 14.334], [9.091, 7.235, 21.594], [6.322, 5.482, 23.356], [2.372, 7.232, 22.99], [6.368, 7.23, 21.398], [1.121, 7.234, 21.405], [5.26, 5.476, 19.752], [3.842, 0.234, 21.592], [10.24, 6.753, 15.511], [5.155, 1.914, 19.724], [2.376, 0.231, 22.991], [2.47, 8.966, 19.572], [6.38, 7.267, 19.234], [7.908, 5.246, 15.408], [7.571, 3.434, 17.388], [4.907, 3.447, 17.619], [1.074, 5.486, 23.358], [7.586, 5.708, 18.697], [8.764, 5.484, 23.409], [4.955, 5.481, 21.881], [8.496, 4.31, 13.525], [6.326, 1.984, 23.353], [5.103, 9.028, 19.767], [0.532, 5.444, 19.707], [9.005, 1.996, 17.978], [7.663, 8.886, 19.371], [9.094, 0.232, 21.6], [1.12, 0.231, 21.41], [6.369, 0.231, 21.399], [9.187, 9.135, 17.979], [10.206, 5.485, 21.885], [7.861, 10.328, 14.78], [10.284, 3.628, 17.803], [7.694, 0.176, 17.546], [3.373, 9.192, 13.792], [8.833, 6.312, 12.91], [10.188, 0.815, 13.767], [4.401, 7.223, 13.331], [5.62, 6.086, 12.104], [2.47, 10.351, 17.423], [10.485, 0.376, 17.94], [3.74, 8.772, 17.957], [10.384, 2.013, 19.791], [1.766, 7.228, 15.682], [7.63, 1.946, 19.448], [7.985, 8.108, 16.652], [2.309, 7.186, 17.668], [6.085, 3.944, 15.585], [1.376, 1.465, 12.242], [8.903, 8.081, 14.668], [9.101, 5.479, 17.152], [6.896, 1.944, 11.003], [2.88, 0.804, 13.814]]}, "run_times": ["melt and quench of 2 cells with the learned potential PET-MAD, 64 runs (166 atoms): 2,159 to 4,455 s each on 4 vCPUs (AMD EPYC, Intel Xeon).", "r²SCAN relaxation, 127 runs (166 atoms): 387 to 5,953 s each on 16 vCPUs (AMD EPYC, Intel Xeon).", "HSE06 single point, 4 runs (166 atoms): 468 to 1,099 s each on 16 vCPUs (AMD EPYC, Intel Xeon)."]}